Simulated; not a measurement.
{"formula": "Na5LiCo2(CO3)2(PO4)2", "space_group": "P1", "property": "altermagnetism and spin splitting", "method": {"name": "r²SCAN+U (U = 2.3 eV on Co)", "program": "dft", "known_error": "Its classing of a given order agreed with a second analysis for all 137 antiferromagnets in our tests, so it is as sure as the calculated order and structure."}, "notes": ["The remaining notes are on the crystal's structure and ground state.", "In our tests on oxides, the gap in r²SCAN with a U missed measured ones by 0.5 eV on average, and was about as often too wide as too narrow.", "r²SCAN+U can choose the wrong magnetic order, or give one to a crystal that really has none."], "structure": {"cell": {"a": 5.077, "b": 6.563, "c": 8.8, "alpha": 91.33, "beta": 90.53, "gamma": 89.77}, "sites": [["Na", "1a", 0, 0, 0], ["Na", "1a", 0.0031, 0.5049, -0.0021], ["Na", "1a", 0.4974, -0.0003, 0.5212], ["Na", "1a", 0.5155, 0.7441, 0.1806], ["Na", "1a", 0.9913, 0.2665, 0.3446], ["Li", "1a", 0.5356, 0.477, 0.5524], ["Co", "1a", 0.5309, 0.2531, 0.9097], ["Co", "1a", 0.9658, 0.7483, 0.6126], ["C", "1a", 0.0245, 0.7485, 0.3223], ["C", "1a", 0.4856, 0.2615, 0.2052], ["P", "1a", 0.0454, 0.2537, 0.6732], ["P", "1a", 0.4482, 0.7467, 0.842], ["O", "1a", 0.0416, 0.7587, 0.1772], ["O", "1a", 0.1454, 0.7421, 0.8198], ["O", "1a", 0.2315, 0.7296, 0.4062], ["O", "1a", 0.2751, 0.2634, 0.1218], ["O", "1a", 0.348, 0.2788, 0.6945], ["O", "1a", 0.4741, 0.266, 0.3506], ["O", "1a", 0.5227, 0.9416, 0.9344], ["O", "1a", 0.5324, 0.5671, 0.9423], ["O", "1a", 0.577, 0.7361, 0.6849], ["O", "1a", 0.7096, 0.2544, 0.1365], ["O", "1a", 0.7971, 0.7558, 0.3863], ["O", "1a", 0.9166, 0.244, 0.8297], ["O", "1a", 0.9307, 0.4314, 0.5814], ["O", "1a", 0.9915, 0.0594, 0.576]], "relaxed_in": "r²SCAN+U (U = 2.3 eV on Co)", "starting_structure": "a calculated one from the Materials Project"}, "values": {"is_altermagnet": false, "largest_spin_moment_within_a_sphere_μB": 2.62}, "ground_state": {"method": "r²SCAN+U", "program": "dft", "energy_above_hull_meV_per_atom": 12, "magnetic_order": "antiferromagnetic"}, "notes_on_the_results": {"notes": ["In the calculated order, spins are parallel out to 4.73 Å, and opposed in all of the Co1–Co2 pairs at 4.78 Å and in all at 5.06 Å. An element's sites are numbered as they come in the structure. The real crystal's pattern can be another.", "It isn't an altermagnet, since a translation takes one spin's atoms to the other's, which makes the two spins' bands the same at every k-point. None of the orders that were searched is one."]}}